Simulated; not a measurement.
{"formula": "NiPdPt2", "space_group": "P4/mmm", "property": "plasma frequency and Fermi velocity", "method": {"name": "r²SCAN", "program": "The DFT code and BoltzTraP2 26.3.1", "known_error": "In our tests on 28 metals, its plasma frequencies missed the measured ones by 13% in the median and were mostly too high, most of all in the magnets Fe and FeSn, at 1.7 and 2.6 times the measured."}, "notes": ["BoltzTraP2 interpolated the bands from 819 irreducible k-points. The sums over the Fermi surface are at 300 K, without spin–orbit coupling. The plasma frequency is Drude's, unscreened. All electrons are taken to have one mean free path λ, which isn't calculated. Correlations that make electrons heavier are left out.", "These are the figures of the magnetic order that is given, and can change much with that order.", "The remaining notes are on the crystal's structure and ground state.", "r²SCAN can give a metal moments that are too large, or that the real one lacks, and can choose the wrong order."], "structure": {"cell": {"a": 2.739, "c": 7.534}, "sites": [["Ni", "1a", 0, 0, 0], ["Pd", "1b", 0, 0, 0.5], ["Pt", "2h", 0.5, 0.5, 0.2294]], "relaxed_in": "r²SCAN", "starting_structure": "a calculated one from the Alexandria database"}, "values": {"plasma_frequency_eV": 6.99, "rms_fermi_velocity_1e5_m_per_s": 6.2, "resistivity_times_mean_free_path_1e-16_ohm_m2": 6.94, "lowest_plasma_frequency_eV": 6.08, "highest_plasma_frequency_eV": 7.41, "resistivity_times_mean_free_path_along_best_axis_1e-16_ohm_m2": 6.23, "resistivity_times_mean_free_path_along_worst_axis_1e-16_ohm_m2": 8.99, "spin_polarisation_of_current_percent": 10}, "ground_state": {"method": "r²SCAN", "program": "dft", "energy_above_hull_meV_per_atom": 0, "magnetic_order": "ferromagnetic"}, "notes_on_the_results": {"notes": ["The plasma frequency is 7.41 eV in the ab plane and 6.08 along c, with a root mean square of 6.99.", "The resistivity times λ is 6.23 × 10⁻¹⁶ Ω m² in the ab plane and 8.99 along c, with a harmonic mean of 6.94.", "The mean plasma frequency is 5.19 eV for the majority spin and 4.69 eV for the minority spin, which add in squares. In these sums the two spins have 0.19 and 0.50 states per eV and atom, with root-mean-square velocities of 8.71 and 4.89 × 10⁵ m/s. With one relaxation time, the current's spin polarisation is 10%, in favour of the majority spin."]}, "run_times": {"this_property": ["r²SCAN single point with band energies, 5 runs (4 atoms, 4,624 k-points, spin-polarised): from 16 s (bands at 140 k-points) to 17 s (bands at 320 k-points) on 16 vCPUs (AMD EPYC), summing to 84 s.", "BoltzTraP2, band interpolation and Boltzmann transport, 3 runs (4 atoms, 19 bands): from 46 s (315 irreducible k-points) to 51 s (140 irreducible k-points) on 4 vCPUs (AMD EPYC), summing to 2.4 min.", "Together these used 32 vCPU-minutes."]}}